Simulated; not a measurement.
{"formula": "Hf6TiSb2", "space_group": "P-62m", "property": "plasma frequency and Fermi velocity", "method": {"name": "r²SCAN", "program": "The DFT code and BoltzTraP2 26.3.1", "known_error": "In our tests on 28 metals, its plasma frequencies missed the measured ones by 13% in the median and were mostly too high, most of all in the magnets Fe and FeSn, at 1.7 and 2.6 times the measured."}, "notes": ["BoltzTraP2 interpolated the bands from 1464 irreducible k-points. The sums over the Fermi surface are at 300 K, without spin–orbit coupling. The plasma frequency is Drude's, unscreened. All electrons are taken to have one mean free path λ, which isn't calculated. Correlations that make electrons heavier are left out."], "values": {"plasma_frequency_eV": 1.08, "rms_fermi_velocity_1e5_m_per_s": 2.0, "resistivity_times_mean_free_path_1e-16_ohm_m2": 102, "lowest_plasma_frequency_eV": 0.98, "highest_plasma_frequency_eV": 1.24, "resistivity_times_mean_free_path_along_best_axis_1e-16_ohm_m2": 79.0, "resistivity_times_mean_free_path_along_worst_axis_1e-16_ohm_m2": 119}, "structure": {"cell": {"a": 7.623, "c": 3.861}, "sites": [["Hf", "3f", 0.3972, 0, 0], ["Hf", "3g", 0.7564, 0, 0.5], ["Ti", "1a", 0, 0, 0], ["Sb", "2d", "1/3", "2/3", 0.5]], "relaxed_in": "r²SCAN", "starting_structure": "a calculated one from the Alexandria database"}, "ground_state": {"method": "r²SCAN", "program": "dft", "energy_above_hull_meV_per_atom": 42, "magnetic_order": "none"}, "notes_on_the_results": {"notes": ["The plasma frequency is 0.98 eV in the ab plane and 1.24 along c, with a root mean square of 1.08. On their own k-mesh, these sums have 0.24 states per eV and atom at the Fermi level.", "The resistivity times λ is 119 × 10⁻¹⁶ Ω m² in the ab plane and 79.0 along c, with a harmonic mean of 102."]}, "run_times": {"this_property": ["r²SCAN single point with band energies, 2 runs (9 atoms, 250 k-points): 53 s (bands at 49 k-points) and 80 s (bands at 108 k-points) on 4 vCPUs (Intel Xeon).", "r²SCAN single point with band energies, 7 runs (9 atoms, 250 k-points): from 16 s (bands at 247 k-points) to 48 s (bands at 594 k-points) on 16 vCPUs, summing to 3.7 min.", "BoltzTraP2, band interpolation and Boltzmann transport, 5 runs (9 atoms, 5 bands): from 2 s (49 irreducible k-points) to 18 s (1,464 irreducible k-points) on 4 vCPUs (AMD EPYC), summing to 32 s.", "Together these used 70 vCPU-minutes."]}}